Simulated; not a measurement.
{"formula": "BaZnSiO4", "space_group": "P6_3", "property": "surface energy and band edges", "of": {"face": "(0 0 0 1)", "terminations": ["half a plane of Ba, with 3 Zn at 1.63 Å beneath it as cut", "half a plane of Ba, with BaO3 at 0.27 Å beneath it as cut"]}, "method": {"name": "r²SCAN on a slab", "program": "dft"}, "notes": ["The cut leaves half of one plane on each side, and a face that ends in a whole plane can have very different values.", "The cut breaks 12.6 Ba–O (2.73 to 3.01 Å) and 4.2 Zn–O (1.96 Å) bonds per nm², for the two new faces together.", "The slab's two sides differ, so its energy and stress are their means, and any pair of numbers is in the order of the terminations.", "The slab is bare and stoichiometric. A learned potential (PET-OMat) chose its cut.", "The remaining notes are on the crystal's structure and ground state.", "The gap in r²SCAN is typically 20 to 30% too narrow, by our tests."], "caution": "Some of these results are doubtful; see the notes after them.", "values": {"mean_surface_energy_J_per_m2": null, "ionisation_energy_eV": null, "electron_affinity_eV": null}, "structure": {"cell": {"a": 9.097, "c": 8.727}, "sites": [["Ba", "2a", 0, 0, 0], ["Ba", "2b", "1/3", "2/3", 0.0291], ["Ba", "2b", "1/3", "2/3", 0.5301], ["Zn", "6c", 0.0107, 0.3299, 0.2171], ["Si", "6c", 0.0119, 0.3399, 0.8185], ["O", "6c", 0.0657, 0.3486, 0.9979], ["O", "6c", 0.0882, 0.2344, 0.7297], ["O", "6c", 0.0957, 0.5349, 0.757], ["O", "6c", 0.1945, 0.7616, 0.3009]], "relaxed_in": "r²SCAN", "starting_structure": "a calculated one from the Materials Project", "slab": {"atoms": 126, "thickness_A": 26.2, "surface_cell": {"a": 9.1, "b": 9.1, "gamma": 120.0}}}, "ground_state": {"method": "r²SCAN", "program": "dft", "energy_above_hull_meV_per_atom": 10, "magnetic_order": "none"}, "notes_on_the_results": {"notes": ["Those differ slightly, which adds to the error of any difference between the runs, and can by itself fail a check.", "As cut, the slab has an electric field inside, from a polar cut or from charge that passes between its sides, and it wasn't relaxed. Another termination of this face needn't have one. Such a field tilts a slab's levels, and makes its energy depend on its thickness. So its figures are unreliable, and none is given as a value."], "on_the_method": {"known_error": "None applies, since it gives no value."}}, "run_times": {"this_property": ["The learned potential PET-OMat, first guess at the structure, which DFT may not use (42 atoms): 9 s on 4 vCPUs (AMD EPYC).", "The learned potential PET-OMat, screening and relaxations of candidate slabs, 6 runs: from 1.9 min (at most 128 atoms, 1 face) to 12 min (at most 200 atoms, 5 faces) on 16 vCPUs, summing to 36 min.", "r²SCAN relaxation in a fixed cell, 4 runs (4 k-points, cell with vacuum): from 76 s (84 atoms, 7 steps) to 6.2 min (210 atoms, 7 steps) on 16 vCPUs (Intel Xeon), summing to 11 min.", "r²SCAN single point, 5 runs: from 37 s (42 atoms, 3×3×3 k-mesh) to 2.5 min (84 atoms, 9 k-points, cell with vacuum) on 4 vCPUs (Intel Xeon), summing to 6.8 min.", "r²SCAN single point, 17 runs: from 28 s (126 atoms, 2 k-points, cell with vacuum) to 36 min (210 atoms, 18 k-points, cell with vacuum) on 16 vCPUs (Intel Xeon), summing to 1.9 h.", "r²SCAN single point (42 atoms, 288 k-points): 4 s on one H100 GPU.", "r²SCAN single point with band energies, 2 runs (bands at 14 k-points, cell with vacuum): 2.7 min (126 atoms, 9 k-points) and 8.3 min (210 atoms, 6 k-points) on 16 vCPUs (Intel Xeon).", "r²SCAN single point with band energies, 2 runs (42 atoms, bands at 1 k-point): 25 s (12 k-points) and 43 s (3×3×3 k-mesh) on 4 vCPUs (Intel Xeon).", "r²SCAN single point, 2 runs (126 atoms, cell with vacuum): 4.2 min (9 k-points) and 9.4 min (36 k-points) on 16 vCPUs (Intel Xeon).", "HSE06 single point with band energies (42 atoms, 12 k-points, bands at 2 k-points): 46 s on 16 vCPUs (Intel Xeon).", "HSE06 single point (126 atoms, 2 k-points, cell with vacuum): 2.4 min on 16 vCPUs (Intel Xeon).", "Together these used 50 vCPU-hours and 4 s of an H100.", "These runs were for 8 cuts of its faces together."]}}